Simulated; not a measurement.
{"formula": "ZrMn3", "space_group": "P1", "property": "magnetic ground state among collinear orders", "method": {"name": "r²SCAN", "program": "dft", "known_error": "On metals of V to Ni other than oxides and halides in our tests, it told rightly whether a magnet has a net moment or is an antiferromagnet in 82 of 96, made strong magnets' net moments 14% too large on average, and gave moments to 13 of 22 that have no magnetic order. Its competing phases and elements may have used any of our builds. Put on one zero, their energies agreed within 0.13 meV per atom in nine of ten, but about one magnetic run in fifty ended in another state."}, "notes": ["The moments are spins alone, and a site's is that within a sphere whose radius is about 0.4 of its atom's shortest bond.", "A label such as Zr1 counts that element's sites, in the structure's order.", "Plain r²SCAN's moments in the antiferromagnetic metals that we tested were about right where the measured ones are large, but 1 to 2 μB too high where those are about 2 μB or less. Plain r²SCAN also gives moments, small or large, to many metals that have no magnetic order.", "r²SCAN's large moments on Mn made several metals' volumes over 5% too large in our tests."], "caution": "Some of these results are doubtful; see the notes after them.", "values": {"magnetic_order": "antiferromagnetic", "kind_of_order_is_decided_in_this_method": true, "net_moment_μB_per_formula_unit": 0.0, "site_moments_μB": {"Zr1": [0.17, -0.17], "Zr3": [0.12, -0.12], "Mn8": [4.05, -4.05], "Mn4": [3.12, -3.12], "Mn5": [3.35, -3.35], "Mn1": [3.21, -3.21], "Mn7": [3.26, -3.26], "Mn6": [3.14, -3.14], "Mn9": [3.17, -3.17], "Mn2": [3.21, -3.21], "Mn3": [3.25, -3.25]}, "list_of_orders": [{"order": "the ground state's order (spins opposed in 2/3 of the Mn–Mn pairs at 2.52 Å, 2/3 at 2.54 Å, 2/3 at 2.56 Å, all at 2.58 Å, 5/6 at 2.60 Å and 1/6 at 2.63 Å)", "energy_meV_per_magnetic_atom": -162}, {"order": "spins opposed in 2/3 of the Mn–Mn pairs at 2.52 Å, 2/3 at 2.54 Å, 2/3 at 2.56 Å, 2/3 at 2.58 Å, half at 2.60 Å and half at 2.63 Å", "energy_meV_per_magnetic_atom": -162}, {"order": "spins opposed in 2/3 of the Mn–Mn pairs at 2.52 Å, 2/3 at 2.54 Å, 2/3 at 2.56 Å, all at 2.58 Å, 5/6 at 2.60 Å and 1/3 at 2.63 Å", "energy_meV_per_magnetic_atom": -159}, {"order": "spins opposed in 2/3 of the Mn–Mn pairs at 2.52 Å, 2/3 at 2.54 Å, 2/3 at 2.56 Å, 2/3 at 2.58 Å, 2/3 at 2.60 Å and 2/3 at 2.63 Å", "energy_meV_per_magnetic_atom": -142}, {"order": "parallel spins on Mn with Zr opposed", "energy_meV_per_magnetic_atom": 0}]}, "structure": {"cell": {"a": 5.15, "b": 5.162, "c": 8.348, "alpha": 88.87, "beta": 89.97, "gamma": 60.14}, "sites": [["Zr", "1a", 0, 0, 0], ["Zr", "1a", 0.0169, 0.9814, 0.3792], ["Zr", "1a", 0.6584, 0.6847, 0.8592], ["Mn", "1a", 0.0053, 0.4875, 0.1821], ["Mn", "1a", 0.1571, 0.1829, 0.6818], ["Mn", "1a", 0.1802, 0.654, 0.6893], ["Mn", "1a", 0.3455, 0.3236, 0.9424], ["Mn", "1a", 0.3473, 0.3276, 0.4302], ["Mn", "1a", 0.5078, 0.9812, 0.1889], ["Mn", "1a", 0.5202, 0.4992, 0.1843], ["Mn", "1a", 0.6842, 0.663, 0.492], ["Mn", "1a", 0.694, 0.155, 0.6812]], "relaxed_in": "r²SCAN", "starting_structure": "a calculated one from the Alexandria database"}, "ground_state": {"method": "r²SCAN", "program": "dft", "energy_above_hull_meV_per_atom": 47}, "notes_on_the_results": {"notes": ["By their coarse meshes of k-points, the list's energies can be several meV off.", "The crystal's relaxation began in space group P3m1 with 12 atoms in the primitive cell, and didn't keep that symmetry.", "Spins are opposed in all of the Mn6–Mn7 pairs at 2.46 Å and in all of the Mn2–Mn9 pairs at 2.46 Å.", "This is the lowest state found from 93 collinear starts. The list's distances and energies, per Mn, are from rougher runs with fewer k-points, on one structure close to the final one. With the two compared states relaxed and with the full k-points, this state lies 163 meV per Mn below the state whose large Mn spins are parallel. The list leaves out further states, from −131 up.", "By our own fit to the orders' energies, the couplings compete. So a non-collinear order, which this search leaves out, may be lower."]}}